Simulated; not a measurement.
{"formula": "MgZn2(AsO4)2", "space_group": "P2_1/c", "property": "Bader charges", "method": {"name": "r²SCAN, with Bader's analysis of the density", "program": "our DFT code", "known_error": "In our tests on over 100 crystals, our DFT code's and VASP's mean charges of an element differed by 0.01 e in the median, and by about 0.3 e at most, in perchlorates, where our DFT code's match a calculation with all the electrons."}, "notes": ["Sites are numbered by element in the order of the structure's list, and are given only where an element's atoms differ by 0.05 e or more.", "A Bader charge is not an oxidation state: in a salt it's usually smaller, and in an alloy it also counts how the atoms share the space.", "Our own script averages the atoms' charges, and gives any maximum of the density on a bond between two like atoms of a non-metal or metalloid to those atoms.", "The remaining notes are on the crystal's structure and ground state.", "The gap in r²SCAN is typically 20 to 30% too narrow, by our tests."], "structure": {"cell": {"a": 5.296, "b": 8.401, "c": 8.871, "beta": 119.76}, "sites": [["Mg", "2a", 0, 0, 0], ["Zn", "4e", 0.0175, 0.1388, 0.6127], ["As", "4e", 0.3536, 0.6939, 0.3062], ["O", "4e", 0.1762, 0.6278, 0.7436], ["O", "4e", 0.2132, 0.5668, 0.1357], ["O", "4e", 0.2753, 0.6365, 0.4595], ["O", "4e", 0.2847, 0.1982, 0.1155]], "relaxed_in": "r²SCAN", "starting_structure": "a calculated one from the Materials Project"}, "values": {"mean_charges_e": {"Mg": 1.79, "Zn": 1.39, "As": 2.85, "O": -1.29}, "charges_of_unlike_sites_e": {"O1": -1.27, "O2": -1.25, "O3": -1.32, "O4": -1.29}, "mean_basin_volumes_Å3": {"Mg": 4.8, "Zn": 10.5, "As": 7.7, "O": 15.8}}, "ground_state": {"method": "r²SCAN", "program": "our DFT code", "energy_above_hull_meV_per_atom": 0, "magnetic_order": "none"}, "run_times": {"this_property": ["Our DFT code, r²SCAN single point with Bader charges (26 atoms, 120 k-points): 15 s on 16 vCPUs (AMD EPYC)."]}}